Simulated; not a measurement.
{"formula": "Mn2Ni", "space_group": "I4_1/amd", "property": "altermagnetism and spin splitting", "method": {"name": "r²SCAN", "program": "The DFT code and BoltzTraP2 26.3.1", "known_error": "Its classing of a given order agreed with a second analysis for all 137 antiferromagnets in our tests, and r²SCAN overstated the largest splitting by 40% in the one metal that we set against photoemission (Yang et al., arXiv:2405.12575)."}, "notes": ["The remaining notes are on the crystal's structure and ground state.", "r²SCAN can give a metal moments that are too large, or that the real one lacks, and can choose the wrong order.", "r²SCAN's large moments on Mn made several metals' volumes over 5% too large in our tests."], "caution": "The crystal's structure or ground state is in some doubt; see the notes after the results.", "values": {"is_altermagnet": true, "largest_spin_moment_within_a_sphere_μB": 3.64, "wave_type": "d", "mean_splitting_in_the_top_1_eV_of_filled_states_eV": 0.227, "mean_splitting_in_the_bottom_1_eV_of_empty_states_eV": 0.11, "largest_splitting_in_those_filled_states_eV": 1.006, "largest_spin_polarisation_of_a_current_percent": 51, "is_clearly_below_other_sorts_of_order": false, "best_other_order_less_best_altermagnet_meV_per_magnetic_atom": 3.2}, "structure": {"origin_choice": 2, "cell": {"a": 3.631, "c": 22.968}, "sites": [["Mn", "8e", 0, 0.25, 0.1243], ["Mn", "8e", 0, 0.25, 0.2882], ["Ni", "8e", 0, 0.25, 0.7921]], "relaxed_in": "r²SCAN", "starting_structure": "a calculated one from the Alexandria database"}, "ground_state": {"method": "r²SCAN", "program": "dft", "energy_above_hull_meV_per_atom": 40, "magnetic_order": "antiferromagnetic"}, "notes_on_the_results": {"notes": ["In the calculated order, spins are opposed in all of the Mn2–Mn2 pairs at 2.52 Å and in all of the Mn1–Mn1 pairs at 2.57 Å. An element's sites are numbered as they come in the structure. The real crystal's pattern can be another.", "It is an altermagnet, of d-wave type. No translation or inversion takes one spin's atoms to the other's, but a fourfold screw rotation does. So the two spins' bands are split, with a sign that changes across two surfaces through Γ. Of the orders that were searched, the best that isn't an altermagnet lies within 4 meV per Mn of it, which is too close to rank. An order that alternates from cell to cell is no altermagnet. For each of the 3 distinct ways to double the cell, the one that is most like this order was also run, with no atom moved from this order's own relaxed structure. The lowest of those, which alternates across the (001) planes, lies 8.8 meV per Mn higher. The energy that is given for the best other order counts the lowest of the doubled cells too.", "The splittings leave out spin–orbit coupling, and are between each band and the same band of the other spin at its k-point. A mean splitting is over a mesh of 1,009 k-points that is skewed to keep off the planes where symmetry allows no splitting. The largest splitting found in the top 1 eV of the filled states is 1.01 eV, between −0.67 and +0.34 eV from the Fermi level, at a point near k = (0.45, 0, 0.75). Bands are paired in order of energy, which understates a splitting where they cross. By BoltzTraP2, at 300 K and with one relaxation time for both spins, a current is polarised by up to 51%, one way along [0 1 0] and the other way along [1 0 0]. Here k is in the reciprocal axes of the conventional cell.", "The remaining notes are on the crystal's structure and ground state.", "A non-collinear magnetic order, of which none was calculated, is likely to be lower.", "In its magnetic order, a distortion shifts atoms by up to 0.02 Å, which is averaged out in the structure that is given."]}, "run_times": {"this_property": ["r²SCAN single point with band energies (12 atoms, 675 k-points, bands at 504 k-points, spin-polarised): 94 s on 16 vCPUs (Intel Xeon).", "BoltzTraP2, band interpolation and Boltzmann transport for one spin (12 atoms, 10 bands, 282 irreducible k-points): 3 s on 16 vCPUs (AMD EPYC).", "r²SCAN single point, 4 runs (spin-polarised): from 37 s (12 atoms, 392 k-points) to 4.6 min (24 atoms, 196 k-points) on 16 vCPUs (Intel Xeon), summing to 9.5 min.", "Together these used 3.0 vCPU-hours."]}}